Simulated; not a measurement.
{"formula": "MnSnO3", "space_group": "R-3c", "property": "magnetic ground state among collinear orders", "method": {"name": "r²SCAN+U (U = 1.7 eV on Mn)", "program": "dft", "known_error": "On oxides and halides with a U in our tests, it told rightly whether a magnet has a net moment or is an antiferromagnet in 158 of 184, missed measured ordered moments by 0.3 μB on average, and gave an order to 10 of 11 that really have none. Its competing phases and elements may have used any of our builds. Put on one zero, their energies agreed within 0.13 meV per atom in nine of ten, but about one magnetic run in fifty ended in another state."}, "notes": ["The moments are spins alone, and a site's is that within a sphere whose radius is about 0.4 of its atom's shortest bond.", "The values with spin–orbit coupling rest on a further run, with no atom moved and the spins started along c. All the others leave it out.", "In our tests on oxides of divalent Mn or Ni, the gap in r²SCAN with a U was mostly too narrow, by up to 1.8 eV."], "caution": "Some of these results are doubtful; see the notes after them.", "structure": {"cell": {"a": 5.443, "c": 13.819}, "sites": [["Mn", "6a", 0, 0, 0.25], ["Sn", "6b", 0, 0, 0], ["O", "18e", 0.3757, 0, 0.25]], "relaxed_in": "r²SCAN+U (U = 1.7 eV on Mn)", "starting_structure": "a calculated one from the Open Quantum Materials Database"}, "values": {"magnetic_order": "antiferromagnetic", "kind_of_order_is_decided_in_this_method": true, "net_moment_μB_per_formula_unit": 0.0, "site_moments_μB": {"Mn": [4.1, -4.1]}, "with_spin_orbit": {"sizes_of_spin_moments_μB": {"Mn": 4.1}}, "without_it_on_the_same_k_points": {"sizes_of_spin_moments_μB": {"Mn": 4.1}}, "list_of_orders": [{"order": "the ground state's order (spins opposed in half of the Mn–Mn pairs at 3.90 Å and none at 5.44 Å)", "energy_meV_per_magnetic_atom": -5.4}, {"order": "spins opposed in 2/3 of the Mn–Mn pairs at 3.90 Å and 2/3 at 5.44 Å", "energy_meV_per_magnetic_atom": -3.7}, {"order": "spins opposed in 1/3 of the Mn–Mn pairs at 3.90 Å and 2/3 at 5.44 Å", "energy_meV_per_magnetic_atom": -3.2}, {"order": "spins opposed in all of the Mn–Mn pairs at 3.90 Å and none at 5.44 Å", "energy_meV_per_magnetic_atom": -2.8}, {"order": "parallel spins", "energy_meV_per_magnetic_atom": 0}]}, "ground_state": {"method": "r²SCAN+U", "program": "dft", "energy_above_hull_meV_per_atom": 51}, "notes_on_the_results": {"notes": ["By their coarse meshes of k-points, the list's energies can be several meV off.", "Another structure of this formula, a measured one (COD 1004021) in space group R-3, lies 49 meV per atom below the crystal.", "Spins are opposed in half of the Mn–Mn pairs at 3.90 Å and in none at 5.44 Å. The spins form (001) layers 2.3 Å apart, two up and two down.", "This is the lowest state found from six collinear starts. The list's distances and energies, per Mn, are from rougher runs with fewer k-points, on the structure relaxed from parallel spins. With the full k-points, and relaxed only where that promised a gain, this state lies 5.4 meV per Mn below parallel spins. Relaxing this order promised next to no gain, so its structure is the one to which the parallel start relaxed. The list leaves out further states, from −2.2 up."]}}